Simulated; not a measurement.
{"material": "amorphous SiO₂/largely crystalline HfO₂ with an oxide layer of 75% Tc and 25% Te", "family": "dipole layers between amorphous silica and largely crystalline hafnia", "design": {"dopant": "Te", "codopant": "Tc", "share": 75}, "added_cations_1e14_per_cm2": {"Tc": 5.44, "Te": 1.81}, "method": "Learned potentials made this structure. NEP89 quenched the two films, and PET-MAD relaxed them, and then, with every mass set to 25 u, melted the middle of the stack at 5000 K, held it at 3200 K for 4.5 ps, cooled it to 1400 K in 9 ps and then to 100 K, and relaxed it. r²SCAN at 500 eV (PAW, Γ point, dipole correction) then relaxed it for up to 12 steps, towards 0.12 eV/Å. Atoms tagged 0 stayed where the potentials put them, and those tagged 2 moved as one body. The undoped stacks' and crystalline oxides' values were calculated beforehand in the DFT code, with the same PAW files. A threshold shift is the vacuum step of a blank, which is the same stack with a layer of HfO₂, less this stack's. In trials with Tc alone, no chain of bonds joined the silica to the hafnia in 8 of 11 cells. The shift of such a cell is that of two separate faces with the oxide between them, and not of a bonded gate stack.", "check_against_measurements": "This method missed its check: for six elements, differences between mean shifts were 0.32 V off, where 0.25 was allowed and predicting no change gives 0.44. That supports a large change's direction, and not its size. The other quantities are unchecked. No measured shift was compared for Tc. No measured shift was compared for Te.", "limits": "There is no silicon channel, gate metal or fixed charge, and the layer was put at the interface by hand. The potentials have no explicit long-range electrostatics. PET-MAD's energies favour large dipoles more than r²SCAN's do, so it probably exaggerates differences between layers. The slab's free faces can set its gap. The melt's height is fixed by an assumed volume for each oxide, which the added thickness mostly repeats.", "note": "This is one small glass. Its step scatters from glass to glass by 0.6 to 1.2 V, depending on the layer, so only the mean of many is a prediction. A state's shares are as the DFT code divides it among the atoms, and another division would give other shares.", "zero_of_the_shifts": "The blank only adds HfO₂ to HfO₂, which should shift nothing, yet its vacuum step lies 0.26 ± 0.05 V from that of the stack with no layer, for an unknown cause. So the zero of these shifts is unsure by about that much, and those from the blank were mostly more negative than the measured ones.", "r2SCAN": {"vacuum_step_hafnia_less_silica_eV": -1.708, "slab_gap_eV": 1.589, "highest_filled_state_shares": {"O": 0.89, "Si": 0.01, "Hf": 0.0, "Tc": 0.0, "Te": 0.1}, "lowest_empty_state_shares": {"O": 0.49, "Si": 0.0, "Hf": 0.03, "Tc": 0.49, "Te": 0.0}, "threshold_shift_V": 0.563, "largest_force_left_eV_per_angstrom": 0.566, "dopants": {"Tc": {"effective_coordination_number": 3.85, "oxygen_bond_angstrom": 1.71, "share_of_its_oxygens_on_Si": 0.04, "share_of_its_oxygens_on_Hf": 0.33}, "Te": {"effective_coordination_number": 2.74, "oxygen_bond_angstrom": 1.874, "share_of_its_oxygens_on_Si": 0.5, "share_of_its_oxygens_on_Hf": 0.0}}, "Si_O_Si_bridges": 46, "oxygens_on_one_Si": 4, "O_O_bonds": 0}, "structure_from_the_learned_potentials": {"cell_angstrom": [10.5, 10.5, 32.0], "elements": "O O O O O O O O O Si O O Si Si O Si Si Si O O O O O O O Si O O O O O Si O O O O O O O O O O Si Si Si O Si O O O Si O O O Si Si O O Si Si Si O Si O Si Si O O Si O Si Si O Hf O O Hf Hf Hf O O Hf Hf O O O O Hf O O O O Hf Hf Hf Hf Hf O O O O Hf Hf O O O Hf O Hf O O O Hf Hf O O Hf O O Hf O Hf O O O Hf Hf O O O O O O Hf O O O O O O O O O O O O O O O Tc O O Te O O O O O O O O O O O O O O Tc Tc Tc Te Tc O O O Tc O", "tags": "011011101101010001010010001001110010000111001101111111010001000001001111211122121221111211221111112221122222122211212222221212211111221222121111111111111111111111111111111111111", "positions_angstrom": [[2.528, 2.356, 7.912], [4.038, 9.104, 9.372], [9.651, 0.223, 10.979], [9.384, 2.866, 5.64], [2.68, 2.51, 12.37], [0.745, 4.282, 11.67], [9.597, 10.475, 13.814], [5.701, 1.542, 8.298], [4.098, 1.693, 10.361], [2.487, 8.631, 9.598], [9.777, 0.232, 5.909], [2.503, 8.018, 11.095], [1.121, 2.605, 8.686], [9.451, 0.904, 12.481], [4.651, 5.591, 5.37], [5.046, 5.304, 8.524], [5.757, 1.38, 6.685], [10.24, 9.721, 9.793], [10.267, 6.33, 7.725], [7.991, 1.611, 12.731], [6.161, 8.542, 8.027], [0.676, 4.146, 8.53], [1.315, 1.287, 17.314], [8.3, 8.687, 6.358], [2.06, 7.514, 8.51], [2.782, 2.344, 6.294], [2.902, 10.425, 12.123], [6.246, 7.569, 5.584], [6.214, 5.723, 7.492], [10.002, 8.235, 10.408], [1.365, 9.842, 9.538], [9.852, 5.085, 11.567], [2.756, 3.814, 5.606], [6.211, 10.37, 6.21], [6.62, 2.228, 10.664], [10.495, 1.789, 7.845], [9.468, 9.701, 8.364], [2.093, 6.323, 6.201], [4.251, 1.66, 6.072], [4.534, 6.01, 12.646], [1.19, 2.166, 10.22], [6.38, 8.002, 10.594], [6.706, 8.83, 6.53], [8.045, 3.649, 6.226], [2.314, 8.92, 12.431], [5.139, 1.347, 12.707], [3.29, 5.213, 6.188], [8.403, 8.399, 12.435], [0.117, 1.988, 12.631], [4.732, 6.619, 9.367], [3.707, 1.332, 11.91], [5.35, 3.983, 9.39], [6.786, 10.26, 11.507], [8.635, 4.392, 12.402], [1.117, 7.121, 7.239], [6.598, 1.286, 11.963], [1.428, 1.684, 5.645], [7.371, 4.934, 5.398], [9.78, 4.975, 8.491], [1.218, 2.748, 11.737], [6.162, 5.963, 5.887], [6.855, 2.518, 6.249], [9.676, 9.382, 6.793], [8.59, 4.231, 7.666], [10.389, 1.69, 6.213], [5.345, 8.112, 9.344], [3.717, 4.89, 7.718], [0.492, 8.458, 6.548], [6.871, 8.722, 11.937], [9.337, 5.222, 10.033], [5.384, 2.385, 9.632], [9.952, 8.022, 12.014], [3.538, 9.122, 26.63], [3.569, 4.3, 21.204], [8.839, 3.434, 21.118], [3.844, 9.478, 19.054], [1.789, 2.721, 26.2], [1.789, 7.97, 26.198], [0.253, 4.232, 21.315], [7.04, 6.681, 26.566], [1.838, 5.568, 21.059], [3.538, 5.306, 25.1], [5.289, 7.969, 26.198], [9.452, 2.29, 18.426], [5.239, 0.345, 21.057], [7.015, 2.894, 22.82], [7.135, 5.613, 22.928], [0.042, 0.057, 25.099], [5.312, 3.092, 20.997], [3.608, 4.376, 19.137], [0.036, 3.872, 26.624], [5.287, 9.437, 24.81], [1.848, 1.698, 22.49], [5.264, 1.716, 22.511], [5.265, 6.965, 22.506], [0.249, 9.508, 21.224], [6.896, 4.319, 21.333], [8.049, 1.029, 20.585], [0.04, 6.682, 26.566], [3.54, 1.432, 26.572], [1.789, 4.186, 24.808], [6.904, 9.575, 21.249], [3.558, 9.553, 21.261], [8.791, 9.44, 24.806], [1.791, 1.459, 24.618], [8.792, 6.711, 24.612], [8.789, 2.719, 26.193], [0.04, 9.124, 26.624], [8.758, 1.847, 22.545], [7.036, 3.87, 26.619], [5.285, 1.458, 24.612], [7.04, 1.43, 26.563], [8.767, 7.159, 22.545], [1.847, 6.955, 22.487], [5.289, 6.708, 24.615], [1.891, 0.323, 21.036], [5.287, 2.72, 26.193], [8.788, 4.189, 24.805], [8.794, 1.461, 24.61], [0.038, 5.305, 25.098], [1.791, 6.708, 24.615], [7.039, 0.054, 25.097], [10.39, 0.324, 22.769], [3.539, 3.873, 26.626], [1.22, 9.133, 17.014], [7.038, 5.306, 25.098], [3.539, 0.055, 25.104], [10.396, 5.575, 22.833], [8.316, 6.124, 20.641], [6.998, 8.141, 22.769], [3.556, 5.57, 22.953], [3.545, 0.31, 22.98], [1.792, 9.434, 24.806], [8.79, 7.972, 26.194], [7.137, 0.345, 22.917], [3.538, 6.681, 26.57], [0.039, 1.431, 26.57], [5.286, 4.187, 24.804], [5.289, 5.591, 21.049], [7.039, 9.122, 26.623], [0.097, 2.82, 22.803], [3.537, 2.849, 22.731], [3.544, 8.112, 22.755], [0.101, 8.08, 22.742], [2.508, 3.86, 16.576], [5.94, 8.493, 13.245], [1.815, 3.054, 20.925], [10.153, 6.468, 12.314], [7.2, 6.06, 14.334], [5.287, 8.762, 18.351], [0.691, 8.854, 12.68], [8.471, 3.801, 15.246], [8.438, 9.571, 15.072], [10.435, 10.238, 19.233], [6.819, 9.275, 19.091], [5.38, 9.214, 16.726], [10.288, 4.839, 19.209], [8.192, 5.975, 17.692], [9.315, 8.04, 15.323], [7.185, 3.712, 19.2], [5.174, 7.09, 18.351], [4.077, 1.929, 17.788], [9.34, 0.11, 16.565], [10.041, 7.584, 18.875], [5.236, 4.22, 16.776], [1.846, 8.317, 20.911], [5.28, 8.329, 20.963], [0.351, 10.451, 17.544], [3.862, 3.592, 17.551], [7.627, 4.462, 13.954], [4.679, 7.17, 13.991], [9.172, 6.158, 19.028], [3.106, 8.314, 13.701], [6.205, 3.611, 13.742], [8.815, 8.797, 21.13], [7.93, 2.133, 19.112], [7.02, 1.283, 18.003]]}, "structure_after_r2SCAN": {"cell_angstrom": [10.5, 10.5, 32.0], "elements": "O O O O O O O O O Si O O Si Si O Si Si Si O O O O O O O Si O O O O O Si O O O O O O O O O O Si Si Si O Si O O O Si O O O Si Si O O Si Si Si O Si O Si Si O O Si O Si Si O Hf O O Hf Hf Hf O O Hf Hf O O O O Hf O O O O Hf Hf Hf Hf Hf O O O O Hf Hf O O O Hf O Hf O O O Hf Hf O O Hf O O Hf O Hf O O O Hf Hf O O O O O O Hf O O O O O O O O O O O O O O O Tc O O Te O O O O O O O O O O O O O O Tc Tc Tc Te Tc O O O Tc O", "tags": "011011101101010001010010001001110010000111001101111111010001000001001111211122121221111211221111112221122222122211212222221212211111221222121111111111111111111111111111111111111", "positions_angstrom": [[2.528, 2.356, 7.912], [4.027, 9.12, 9.328], [9.66, 0.261, 10.922], [9.384, 2.866, 5.64], [2.729, 2.527, 12.37], [0.756, 4.239, 11.687], [9.394, 10.392, 13.69], [5.701, 1.542, 8.298], [4.129, 1.701, 10.364], [2.483, 8.652, 9.578], [9.777, 0.232, 5.909], [2.51, 8.065, 11.086], [1.121, 2.605, 8.686], [9.451, 0.925, 12.417], [4.651, 5.591, 5.37], [5.046, 5.304, 8.524], [5.757, 1.38, 6.685], [10.27, 9.742, 9.768], [10.267, 6.33, 7.725], [8.062, 1.784, 12.674], [6.161, 8.542, 8.027], [0.676, 4.146, 8.53], [1.814, 1.77, 17.19], [8.3, 8.687, 6.358], [2.06, 7.514, 8.51], [2.782, 2.344, 6.294], [2.954, 10.452, 12.125], [6.246, 7.569, 5.584], [6.214, 5.723, 7.492], [10.088, 8.261, 10.391], [1.386, 9.88, 9.493], [9.915, 5.112, 11.562], [2.756, 3.814, 5.606], [6.211, 10.37, 6.21], [6.663, 2.216, 10.611], [10.495, 1.789, 7.845], [9.468, 9.701, 8.364], [2.093, 6.323, 6.201], [4.251, 1.66, 6.072], [4.74, 6.116, 12.781], [1.211, 2.157, 10.219], [6.313, 8.118, 10.63], [6.706, 8.83, 6.53], [8.045, 3.649, 6.226], [2.34, 8.955, 12.431], [5.208, 1.386, 12.688], [3.29, 5.213, 6.188], [8.428, 8.245, 12.348], [0.202, 1.898, 12.652], [4.758, 6.621, 9.377], [3.76, 1.353, 11.914], [5.352, 3.987, 9.392], [6.978, 10.307, 11.61], [8.678, 4.468, 12.416], [1.117, 7.121, 7.239], [6.668, 1.342, 11.949], [1.428, 1.684, 5.645], [7.371, 4.934, 5.398], [9.78, 4.975, 8.491], [1.255, 2.718, 11.743], [6.162, 5.963, 5.887], [6.855, 2.518, 6.249], [9.676, 9.382, 6.793], [8.59, 4.231, 7.666], [10.389, 1.69, 6.213], [5.334, 8.132, 9.346], [3.717, 4.89, 7.718], [0.492, 8.458, 6.548], [6.928, 8.743, 11.973], [9.364, 5.238, 10.039], [5.401, 2.393, 9.621], [10.004, 8.027, 11.991], [3.738, 9.692, 26.266], [3.777, 4.845, 20.808], [9.054, 3.961, 20.725], [4.019, 10.028, 18.723], [1.989, 3.292, 25.835], [1.99, 8.541, 25.833], [0.469, 4.786, 20.935], [7.241, 7.252, 26.202], [2.057, 6.112, 20.696], [3.738, 5.877, 24.735], [5.489, 8.54, 25.834], [9.855, 2.863, 18.217], [5.452, 0.895, 20.705], [7.226, 3.456, 22.449], [7.341, 6.166, 22.552], [0.243, 0.627, 24.735], [5.523, 3.637, 20.623], [3.829, 4.864, 18.738], [0.237, 4.442, 26.259], [5.488, 10.007, 24.446], [2.049, 2.264, 22.121], [5.468, 2.275, 22.146], [5.466, 7.511, 22.139], [0.444, 10.054, 20.88], [7.097, 4.863, 20.955], [8.342, 1.534, 20.252], [0.24, 7.253, 26.202], [3.741, 2.002, 26.208], [1.99, 4.756, 24.444], [7.114, 10.118, 20.906], [3.754, 10.107, 20.912], [8.992, 10.011, 24.442], [1.992, 2.03, 24.254], [8.993, 7.282, 24.248], [8.989, 3.29, 25.828], [0.24, 9.694, 26.26], [8.971, 2.414, 22.197], [7.236, 4.44, 26.255], [5.486, 2.028, 24.248], [7.24, 2.001, 26.199], [8.97, 7.712, 22.179], [2.05, 7.508, 22.121], [5.489, 7.279, 24.25], [2.08, 0.869, 20.688], [5.488, 3.291, 25.829], [8.989, 4.759, 24.44], [8.995, 2.031, 24.246], [0.239, 5.876, 24.733], [1.992, 7.278, 24.25], [7.24, 0.624, 24.733], [10.582, 0.89, 22.412], [3.739, 4.443, 26.261], [1.44, 9.678, 16.575], [7.238, 5.876, 24.733], [3.739, 0.625, 24.739], [10.583, 6.141, 22.442], [8.476, 6.666, 20.223], [7.203, 8.695, 22.417], [3.765, 6.138, 22.587], [3.752, 0.884, 22.614], [1.992, 10.005, 24.442], [8.991, 8.543, 25.83], [7.337, 0.907, 22.558], [3.739, 7.251, 26.205], [0.24, 2.001, 26.205], [5.487, 4.757, 24.439], [5.492, 6.137, 20.679], [7.24, 9.692, 26.259], [0.307, 3.396, 22.442], [3.738, 3.418, 22.348], [3.742, 8.676, 22.398], [0.304, 8.644, 22.396], [2.809, 4.536, 16.125], [5.998, 8.614, 13.292], [2.011, 3.595, 20.547], [10.307, 6.485, 12.286], [7.435, 6.135, 14.418], [5.462, 9.328, 18.007], [0.71, 8.91, 12.681], [8.594, 3.777, 15.236], [8.272, 10.49, 15.252], [10.652, 10.693, 18.844], [6.985, 9.864, 18.739], [5.516, 9.812, 16.39], [10.527, 5.416, 18.861], [8.378, 6.336, 17.294], [8.582, 8.877, 15.943], [7.429, 4.172, 18.829], [5.351, 7.656, 17.997], [4.612, 2.678, 17.102], [9.799, 0.971, 16.172], [10.124, 8.1, 18.381], [5.457, 5.194, 16.398], [2.038, 8.864, 20.554], [5.483, 8.878, 20.608], [0.706, 11.029, 17.212], [4.181, 4.307, 17.08], [7.73, 4.531, 13.997], [4.762, 7.322, 14.083], [9.333, 6.653, 18.612], [3.136, 8.344, 13.692], [6.267, 3.745, 13.785], [9.018, 9.309, 20.756], [8.295, 2.658, 18.789], [7.511, 1.747, 17.629]]}, "run_times": ["melt and quench of 2 cells with the learned potential PET-MAD, 64 runs (177 atoms): 2,347 to 5,969 s each on 4 vCPUs (AMD EPYC, Intel Xeon).", "r²SCAN relaxation, 125 runs (177 atoms): 145 to 1,381 s each on 16 vCPUs (AMD EPYC, Intel Xeon).", "HSE06 single point, 3 runs (177 atoms): 746 to 1,164 s each on 16 vCPUs (AMD EPYC)."]}